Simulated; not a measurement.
{"formula": "TlSn2(PO4)3", "space_group": "R-3c", "property": "orbital make-up of the electronic states", "method": {"name": "r²SCAN, with Löwdin's projections of the states", "program": "our DFT code", "known_error": "In our tests on 61 crystals, our DFT code and VASP agreed within 0.05 eV on a centre and 1 point on a share nine times in ten, but another choice of orbitals often changes a share by 10 to 60% of itself, and typically moves a centre by 0.1 eV, or by 0.3 for an early metal's d and 0.7 for a metal's p."}, "notes": ["Our DFT code projects the states on free atoms' orbitals, made orthogonal by Löwdin's method, and our own script averages over energy, so counts and shares are approximate.", "A shell's centre is the mean energy of the middle 80% of its filled states, over all its element's atoms, and its marks are the means around their 10% and 90% points. Its count includes its share of the bonds, so a formally empty shell has one too.", "What a shell has below the lowest energy that is counted, as in the 2s bands of N, O and F, is left out, so its count can be short.", "Energies are from the valence-band top, and states are counted down to −12 eV, or −17 for Tl 6s and Sn 5s. A shell may have gaps between its marks, so its centre is a mean and needn't be a level. Weight in a distant band can pull a mark far out, and the centre too.", "The shares of the highest filled and the lowest empty state are means over any states that are degenerate with them. Those within 0.3 eV can differ, since a flatter band nearby can outweigh that state.", "The rest of the states lies in shells that aren't named, such as most elements' outer s, or in no orbital, as between the atoms.", "These states are calculated without spin–orbit coupling, which would split Sn 5p and Tl 6p.", "The remaining notes are on the crystal's structure and ground state.", "The gap in r²SCAN is typically 20 to 30% too narrow, by our tests."], "caution": "The crystal's structure or ground state is in some doubt; see the notes after the results.", "structure": {"cell": {"a": 8.493, "c": 24.133}, "sites": [["Tl", "6b", 0, 0, 0], ["Sn", "12c", 0, 0, 0.1532], ["P", "18e", 0.2863, 0, 0.25], ["O", "36f", 0.0257, 0.1972, 0.8999], ["O", "36f", 0.0664, 0.2215, 0.2005]], "relaxed_in": "r²SCAN", "starting_structure": "a calculated one from the Materials Cloud three-dimensional crystals database, as copied in the data set Massive Atomic Diversity"}, "values": {"filled_shells": {"Tl 6s": {"electrons_per_atom": 2.0, "centre_eV": -1.65, "lower_mark_eV": -4.3, "upper_mark_eV": -0.1}, "Tl 6p": {"electrons_per_atom": 0.4, "centre_eV": -2.82, "lower_mark_eV": -5.4, "upper_mark_eV": -1.3}, "Sn 5s": {"electrons_per_atom": 0.6, "centre_eV": -8.64, "lower_mark_eV": -10.2, "upper_mark_eV": -4.4}, "Sn 5p": {"electrons_per_atom": 0.9, "centre_eV": -5.97, "lower_mark_eV": -8.5, "upper_mark_eV": -2.5}, "P 3p": {"electrons_per_atom": 1.1, "centre_eV": -5.27, "lower_mark_eV": -7.3, "upper_mark_eV": -2.7}, "O 2p": {"electrons_per_atom": 5.1, "centre_eV": -2.9, "lower_mark_eV": -7.1, "upper_mark_eV": -0.6}}, "shares_within_0.3_eV_of_the_valence_band_top_percent": {"O 2p": 60, "Tl 6s": 38, "the rest": 2}, "shares_within_0.3_eV_of_the_conduction_band_bottom_percent": {"Sn 5s": 50, "O 2p": 11, "Tl 6p": 1, "Tl 6s": 1, "P 3p": 1, "Sn 5p": 1, "the rest": 34}, "shares_of_the_highest_filled_state_percent": {"O 2p": 77, "Tl 6s": 22, "the rest": 1}, "shares_of_the_lowest_empty_state_percent": {"Sn 5s": 52, "O 2p": 10, "Tl 6s": 2, "P 3p": 1, "the rest": 36}}, "ground_state": {"method": "r²SCAN", "program": "our DFT code", "energy_above_hull_meV_per_atom": 6, "magnetic_order": "none"}, "notes_on_the_results": {"notes": ["The remaining notes are on the crystal's structure and ground state.", "The crystal lies 6 meV per atom above another structure of this formula, one built by analogy with a form of RbSn₂P₃O₁₂, in space group R-3."]}, "run_times": {"this_property": ["Our DFT code, r²SCAN single point with density of states (36 atoms, 4×4×4 k-mesh, 8×8×8 k-mesh for the density of states): 47 s on 16 vCPUs (AMD EPYC)."]}}